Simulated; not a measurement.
{"formula": "Sc6Ge2BiSe3", "space_group": "C2/m", "property": "electric field gradients and quadrupole couplings", "method": {"name": "r²SCAN", "program": "dft", "known_error": "In our tests on 74 crystals, 83 quadrupole couplings of various elements lay typically 10% from the measured ones, and within 25% four times in five, though small ones can be far off."}, "notes": ["The gradients are for atoms at rest. Vzz is the tensor's principal value of largest size. A coupling is the size of eQVzz/h, for the isotope's tabulated quadrupole moment Q (Stone, IAEA, INDC(NDS)-0833, 2021, and for Bi arXiv:2503.19488). A site's number counts its element's sites in the structure's order. The gradients are calculated with harder PAW data than usual, which can change the gradients at elements other than Bi by about a tenth.", "Spin–orbit coupling is left out, which can move the gradients at and beside Bi. In our tests it moved some heavy elements' by next to nothing, and Bi's in Bi₂Se₃ by over half."], "caution": "Some of these results are doubtful; see the notes after them.", "values": {"sites": {"Sc1": {"Vzz_1e21_V_per_m2": 0.46, "asymmetry": 0.31, "isotope": "45Sc", "quadrupole_coupling_size_MHz": 2.43, "highest_NQR_line_MHz": 0.515}, "Sc2": {"Vzz_1e21_V_per_m2": 0.29, "asymmetry": 0.74, "isotope": "45Sc", "quadrupole_coupling_size_MHz": 1.55, "highest_NQR_line_MHz": 0.313}, "Sc3": {"Vzz_1e21_V_per_m2": -0.22, "asymmetry": 0.25, "isotope": "45Sc", "quadrupole_coupling_size_MHz": 1.15, "highest_NQR_line_MHz": 0.246}, "Ge": {"Vzz_1e21_V_per_m2": -0.83, "asymmetry": 0.32, "isotope": "73Ge", "quadrupole_coupling_size_MHz": 3.93, "highest_NQR_line_MHz": 0.65}, "Bi": {"Vzz_1e21_V_per_m2": 3.08, "asymmetry": 0.79, "Vzz_axis": "along b", "isotope": "209Bi", "quadrupole_coupling_size_MHz": 31.4, "highest_NQR_line_MHz": 4.96}, "Se1": {"Vzz_1e21_V_per_m2": -2.48, "asymmetry": 0.24}, "Se2": {"Vzz_1e21_V_per_m2": -1.93, "asymmetry": 0.46}}}, "structure": {"cell": {"a": 17.244, "b": 3.94, "c": 7.95, "beta": 103.36}, "sites": [["Sc", "4i", 0.1716, 0, 0.5764], ["Sc", "4i", 0.1734, 0, 0.1038], ["Sc", "4i", 0.493, 0, 0.7326], ["Ge", "4i", 0.3325, 0, 0.664], ["Bi", "2a", 0, 0, 0], ["Se", "2c", 0, 0, 0.5], ["Se", "4i", 0.3356, 0, 0.1663]], "relaxed_in": "r²SCAN", "starting_structure": "a calculated one from the Alexandria database"}, "ground_state": {"method": "r²SCAN", "program": "dft", "energy_above_hull_meV_per_atom": 35, "magnetic_order": "none"}, "notes_on_the_results": {"notes": ["At Bi, a coarser mesh of k-points changes the gradient by 9%.", "By Löwdin's projections, Bi's p orbital along the axis of Vzz holds 1.31 electrons, and the two across it 1.35 each on average. These counts move charge from anions to cations, so they compare only between sites with like neighbours, and to about 0.03 electron. In our tests an imbalance of under 0.2 electron followed the gradient poorly.", "At Sc1, Sc2, Sc3, Ge, Se1 and Se2, a coarser mesh of k-points may change the gradient by up to a quarter, or by 0.04 × 10²¹ V/m² where it is small."]}, "run_times": {"this_property": ["r²SCAN single point with electric field gradients, 2 runs (12 atoms, 800 eV cutoff): 48 s (405 k-points) and 72 s (756 k-points) on 16 vCPUs (AMD EPYC).", "r²SCAN single point (12 atoms, 405 k-points): 20 s on 16 vCPUs (AMD EPYC).", "Together these used 37 vCPU-minutes."]}}